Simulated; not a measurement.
{"formula": "CoNi3Ge2", "space_group": "P-1", "property": "Bader charges", "method": {"name": "r²SCAN, with Bader's analysis of the density", "program": "our DFT code", "known_error": "In our tests on over 100 crystals, our DFT code's and VASP's mean charges of an element differed by 0.01 e in the median, and by about 0.3 e at most, in perchlorates, where our DFT code's match a calculation with all the electrons."}, "notes": ["Sites are numbered by element in the order of the structure's list, and are given only where an element's atoms differ by 0.05 e or more.", "A Bader charge is not an oxidation state: in a salt it's usually smaller, and in an alloy it also counts how the atoms share the space.", "Our own script averages the atoms' charges, and gives any maximum of the density on a bond between two like atoms of a non-metal or metalloid to those atoms.", "Electrons between the atoms, as in an electride, count as an atom's unless the density has a maximum there.", "The remaining notes are on the crystal's structure and ground state.", "r²SCAN puts the magnetic metals Cr, Fe and Co too low in energy beside many of their compounds, so one that has been made can seem unstable, most of all where that element is among its competing phases.", "r²SCAN can give a metal moments that are too large, or that the real one lacks, and can choose the wrong order."], "caution": "The crystal's structure or ground state is in some doubt; see the notes after the results.", "structure": {"cell": {"a": 4.955, "b": 4.998, "c": 6.468, "alpha": 71.43, "beta": 71.64, "gamma": 88.39}, "sites": [["Co", "2i", 0.2376, 0.0022, 0.4971], ["Ni", "2i", 0.1351, 0.3847, 0.1528], ["Ni", "2i", 0.247, 0.4992, 0.5029], ["Ni", "2i", 0.3702, 0.1226, 0.8377], ["Ge", "2i", 0.1116, 0.8559, 0.2146], ["Ge", "2i", 0.3915, 0.6482, 0.7725]], "relaxed_in": "r²SCAN", "starting_structure": "a calculated one from the Alexandria database"}, "values": {"mean_charges_e": {"Co": 0.01, "Ni": -0.05, "Ge": 0.07}, "charges_of_unlike_sites_e": {"Ni1": -0.02, "Ni2": -0.12, "Ni3": -0.03}, "mean_basin_volumes_Å3": {"Co": 10.6, "Ni": 11.4, "Ge": 13.6}}, "ground_state": {"method": "r²SCAN", "program": "our DFT code", "energy_above_hull_meV_per_atom": 81, "magnetic_order": "antiferromagnetic"}, "notes_on_the_results": {"notes": ["The remaining notes are on the crystal's structure and ground state.", "The crystal's relaxation began in space group Ibam with 12 atoms in the primitive cell, and didn't keep that symmetry.", "Against the structure on which the magnetic orders were first compared, the lowest one's relaxation strains the crystal by up to 7.2% and shifts atoms by up to 0.29 Å."]}, "run_times": {"this_property": ["Our DFT code, r²SCAN single point with Bader charges (24 atoms, 288 k-points, spin-polarised): 4.2 min on 16 vCPUs (AMD EPYC)."]}}